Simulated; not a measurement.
{"formula": "HgCr2Se4", "space_group": "Fd-3m", "property": "relaxed structure and ground state", "method": {"name": "vdW-DF-cx", "program": "VASP 6.6.1", "in_general": "The crystal is relaxed with density functional theory in VASP, a plane-wave PAW code, using vdW-DF-cx, a nonlocal van der Waals functional, with spin. DFT starts from a learned potential's guess (PET-MAD or PET-OMat) where that lies near the starting structure, and from the starting structure too where the guess goes far. A few collinear magnetic orders are tried wherever a moment survives, and the relaxation keeps the starting symmetry unless such an order lowers it. All this is at 0 K, for perfectly ordered crystals, without zero-point energy, spin–orbit coupling or a Hubbard U. VASP gives the energies, forces and stresses, and our own optimiser moves the atoms and the cell, with the stress corrected for the finite cutoff.", "caveats": ["This functional's exchange is a GGA's, which makes a magnetic insulator's gap far too narrow, or closes it. In our test rev-vdW-DF2 gave NiCl₂ 1.0 eV, where HSE06 gave 4.2.", "The ground state's runs didn't search the filling of the open d or f shell, so a state of lower energy, perhaps with a gap, may have been missed."]}, "notes": ["This functional's exchange is a GGA's, which makes a magnetic insulator's gap far too narrow, or closes it. In our test rev-vdW-DF2 gave NiCl₂ 1.0 eV, where HSE06 gave 4.2."], "structure": {"origin_choice": 2, "cell": {"a": 10.753}, "sites": [["Hg", "8a", 0.125, 0.125, 0.125], ["Cr", "16d", 0.5, 0.5, 0.5], ["Se", "32e", 0.266, 0.266, 0.266]], "relaxed_in": "vdW-DF-cx", "starting_structure": "a calculated one from the Materials Project", "before_relaxation": {"space_group": "Fd-3m", "origin_choice": 2, "cell": {"a": 10.838}, "sites": [["Hg", "8a", 0.125, 0.125, 0.125], ["Cr", "16d", 0.5, 0.5, 0.5], ["Se", "32e", 0.2655, 0.2655, 0.2655]]}}, "values": {"volume_Å3_per_atom": 22.2, "density_g_per_cm3": 6.63, "formation_energy_eV_per_atom": -0.406, "band_gap_eV": 0.0, "magnetic_order": "ferromagnetic", "net_spin_moment_μB_per_formula_unit": 6.0, "largest_atomic_spin_moment_μB": 2.84}, "notes_on_the_results": {"notes": ["Relaxed HgCr₂Se₄: space group Fd-3m, 14 atoms in the primitive cell, 22.20 Å³ per atom, 6.63 g/cm³", "Neighbours: Hg has 4 Se at 2.63 Å [HgSe₄ tetrahedron]. Cr has 6 Se at 2.53 Å [CrSe₆ octahedron, angles 82 to 98°]. Se has 3 Cr at 2.53 Å and 1 Hg at 2.63 Å. The shortest Cr–Cr distance is 3.80 Å.", "Formation energy: −0.406 eV per atom, from β-Hg (space group I4/mmm; vdW-DF-cx puts this form 13 meV per atom lower than α-Hg), antiferromagnetic bcc Cr (space group Im-3m) and trigonal Se (space group P3_121).", "Magnetism: ferromagnetic, with a net moment of 6.00 μB per formula unit (μ₀M = 0.450 T). The moments within atomic spheres, whose radii are about 0.4 of each atom's shortest bond and so grow with it, are Cr 2.84, Se −0.08 μB.", "This is the lowest state found from six collinear starts. On the structure relaxed from parallel spins, rougher runs with fewer k-points give the states these energies in meV per Cr, by the share of Cr–Cr pairs that are opposed: parallel, 0; 1/4 at 3.80 Å and half at 6.58 Å, +16.2; 1/3 at 3.80 Å and 2/3 at 6.58 Å, +19.3; 2/3 at 3.80 Å and 1/3 at 6.58 Å, +55. With each relaxed and with the full k-points, the best other state lies 15.7 meV per Cr higher. The gap depends on that small lead: on the k-points of the final runs in vdW-DF-cx, the opposed order at +15.7 meV per Cr has a gap of about 0.3 eV, where this one has none. The list leaves out further states, from +67 up.", "Band gap (vdW-DF-cx): none, as the valence and conduction bands overlap, by at least 0.04 eV. The density of states at the Fermi level, averaged over about 0.1 eV, is 0.04 per eV per atom. Its spin polarisation is 57%, in favour of the majority spin. It only just counts as a half-metal: the majority spin has a gap of 0.34 eV, with the Fermi level 0.11 eV above the gap's lower edge. But the average reaches an edge of that gap, so the polarisation isn't a half-metal's 100% in the other spin, and the crystal may only be near one."]}, "run_times": {"this_calculation": ["VASP, vdW-DF-cx single point, 7 runs (14 atoms): from 53 s (16 k-points, spin-polarised, light settings) to 5.4 min (6×6×6 k-mesh, spin-polarised) on 16 vCPUs (AMD EPYC), summing to 21 min.", "VASP, vdW-DF-cx single point, 4 runs (28 atoms, spin-polarised): from 5.3 min (64 k-points, light settings) to 10 min (108 k-points) on 32 vCPUs (AMD EPYC), summing to 29 min.", "The learned potential PET-OMat, finite-difference Hessian to precondition DFT's relaxation, 2 runs: 7 s (14 atoms) and 10 s (28 atoms) on 4 vCPUs (AMD EPYC).", "VASP, vdW-DF-cx relaxation (14 atoms, 4×4×4 k-mesh, spin-polarised, 3 steps): 7.8 min on 16 vCPUs (AMD EPYC).", "VASP, vdW-DF-cx relaxation (28 atoms, 25 k-points, spin-polarised, 3 steps): 14 min on 32 vCPUs (AMD EPYC).", "VASP, vdW-DF-cx single point with band energies (14 atoms, 6×6×6 k-mesh, bands at 119 k-points, spin-polarised): 15 min on 16 vCPUs (AMD EPYC).", "Together these used 35 vCPU-hours."]}}